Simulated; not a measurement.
{"formula": "MnONH", "space_group": "R3m", "property": "magnetic ground state among collinear orders", "method": {"name": "r²SCAN+rVV10", "program": "dft", "known_error": "On insulators without a U in our tests, it told rightly whether a magnet has a net moment or is an antiferromagnet in 124 of 135, missed measured ordered moments by 0.4 μB on average, and gave an order to 9 of 22 that really have none. Its competing phases and elements may have used any of our builds. Put on one zero, their energies agreed within 0.13 meV per atom in nine of ten, but about one magnetic run in fifty ended in another state."}, "notes": ["The moments are spins alone, and a site's is that within a sphere whose radius is about 0.4 of its atom's shortest bond.", "Without a U, the gap in r²SCAN+rVV10 of a compound with moments on an open d shell can be several times too narrow."], "caution": "Some of these results are doubtful; see the notes after them.", "values": {"magnetic_order": "antiferromagnetic", "kind_of_order_is_decided_in_this_method": true, "net_moment_μB_per_formula_unit": 0.0, "site_moments_μB": {"Mn": [2.61, -2.61], "O": [0.09, -0.09], "N": [0.04, -0.04]}, "list_of_orders": [{"order": "the ground state's order (spins opposed in none of the Mn–Mn pairs at 2.89 Å and all at 5.10 Å)", "energy_meV_per_magnetic_atom": -1.5}, {"order": "spins opposed in none of the Mn–Mn pairs at 2.89 Å and half at 5.10 Å", "energy_meV_per_magnetic_atom": -0.8}, {"order": "parallel spins", "energy_meV_per_magnetic_atom": 0}, {"order": "spins opposed in 1/3 of the Mn–Mn pairs at 2.89 Å and 1/6 at 5.10 Å", "energy_meV_per_magnetic_atom": 1.5}]}, "structure": {"cell": {"a": 2.884, "c": 14.441}, "sites": [["Mn", "3a", 0, 0, 0], ["O", "3a", 0, 0, 0.4022], ["N", "3a", 0, 0, 0.5989], ["H", "3a", 0, 0, 0.5272]], "relaxed_in": "r²SCAN+rVV10", "starting_structure": "a calculated one from the Alexandria database"}, "ground_state": {"method": "r²SCAN+rVV10", "program": "dft", "energy_above_hull_meV_per_atom": 55}, "notes_on_the_results": {"notes": ["By their coarse meshes of k-points, the list's energies can be several meV off.", "Spins are parallel out to 5.00 Å, and opposed in all of the Mn–Mn pairs at 5.09 Å and in none at 5.77 Å. The spins form alternating (001) layers, 4.8 Å apart.", "This is the lowest state found from nine collinear starts. The list's distances and energies, per Mn, are from rougher runs with fewer k-points, on the structure relaxed from parallel spins. With the two compared states relaxed and with the full k-points, this state lies 1.5 meV per Mn below parallel spins. The list leaves out further states, from +9.1 up."]}}